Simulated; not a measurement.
{"formula": "Nd(SO4)(OH)", "space_group": "P2_1/c", "property": "point defect", "of": {"defect": "Sm on Nd's site"}, "method": {"name": "r²SCAN supercell at one k-point, searched from several starting structures in PBEsol, corrected for its size, and set against HSE06's band edges, with the 4f electrons of Sm held in the core, as many as Sm³⁺ has", "program": "VASP 6.6.1, with our DFT code for the band edges and the permittivity, and pydefect 0.10.1 for the correction", "known_error": "This sort of defect wasn't checked systematically, but donors' levels deeper than 0.1 eV were 0.4 eV from measured ones on average, and anion vacancies' 0.6 eV; any level at which the 4f shell of Sm gains or loses an electron is missing, and so is any charge that needs one; formation energies were 0.5 eV off for Schottky and Frenkel pairs, nearly all in halides, and a like calculation of neutral oxygen vacancies was 0.8 eV off."}, "notes": ["Charges from +2 to −2 were calculated, in a supercell of 128 atoms whose images lie 9.6 Å apart. There, at one mean-value k-point, away from Γ, VASP relaxed 19 defect structures with PBEsol, and then, with r²SCAN, the best at each charge that the defect held. A relaxation stops, often at its first step in the second functional, once it is predicted to gain under 4 meV more in the first or 8 meV in the second, and that gain is counted. One that runs out of steps may have up to 50 meV left. The size correction (after Kumagai and Oba) uses a static permittivity of 7.7 to 10.5 by axis.", "Aligned by the mean electrostatic potential, HSE06's valence-band top lies 0.83 eV below r²SCAN's, and its conduction-band bottom 0.35 eV above r²SCAN's, whose gap is 6.21 eV with the supercell's settings. The 4f electrons of Nd are held in the core, so any band edge, level or trapping that they would bring is left out. Unless it is said below, a deep level stays put while those edges move, so its depth changes by that edge's shift.", "The competing phases have Sm only as trivalent, so a real phase with another valence could raise the defect's least cost.", "The 4f electrons of Sm are held in the core, so any band edge, level or trapping that they would bring is left out.", "H₂ and O₂ are taken as no richer than at 1000 K and 1 bar, and all else is at 0 K.", "An electron that might trap itself beside it wasn't sought. Only the nearest neighbours are listed, so longer bonds may be left out. HSE06 often makes so wide a gap too narrow, by a few tenths of an eV or, in the widest, by over 2 eV, so levels may lie further from one edge or both than is given, and one just inside the true gap may be missed. The edges' error also passes into the formation energies of charged states, and of those with a shallow or localised carrier.", "The remaining notes are on the crystal's structure and ground state.", "Nd is calculated as trivalent, with its 4f electrons held in the core, so their moment and levels are left out. Its PAW file is pslibrary's, regenerated with an added f projector that was set by agreement with VASP.", "The gap in r²SCAN is usually too narrow, but the 4f levels that are left out, above all Pr's and Tb's, can really lie inside a wide gap, and make the real one narrower still."], "caution": "Some of these results are doubtful; see the notes after them.", "values": {"host_band_gap_eV": 7.38, "stable_charges": [0], "further_charges_may_be_stable": true, "transition_levels": [], "formation_energy_with_fermi_level_at_valence_band_top_eV": {"0": 0.06}, "formation_energy_with_fermi_level_in_mid_gap_eV": 0.06, "growth_for_these_energies": {"favours_the_defect": "most", "chemical_potentials_from_elements_at_0_K_eV": {"Sm": -6.55, "Nd": -6.46}, "in_equilibrium_with": ["solid Sm(SO₄)(OH) from the Materials Project"]}}, "structure": {"cell": {"a": 4.491, "b": 12.491, "c": 7.043, "beta": 111.34}, "sites": [["Nd", "4e", 0.1642, 0.0644, 0.3019], ["H", "4e", 0.2101, 0.6543, 0.9742], ["S", "4e", 0.4052, 0.1455, 0.8869], ["O", "4e", 0.198, 0.0687, 0.9488], ["O", "4e", 0.2278, 0.2455, 0.8185], ["O", "4e", 0.2363, 0.5852, 0.0413], ["O", "4e", 0.3014, 0.6654, 0.4386], ["O", "4e", 0.4717, 0.0963, 0.7157]], "relaxed_in": "r²SCAN", "starting_structure": "a measured one from the Crystallography Open Database"}, "ground_state": {"method": "r²SCAN", "program": "our DFT code", "energy_above_hull_meV_per_atom": 0, "magnetic_order_without_4f_moments": "none"}, "notes_on_the_results": {"notes": ["At a charge of 0, it has 9 O at 2.37 to 2.77 Å and 1 H at 2.87 Å, where Nd had 9 O at 2.39 to 2.76 Å and 1 H at 2.90 Å. At a charge of −2, it has 8 O at 2.22 to 2.62 Å, where Nd had 9 O at 2.39 to 2.76 Å and 1 H at 2.90 Å (of which 1 H is now 4.93 Å away and 1 O is now 2.98 Å away), and one H atom has moved 2.2 Å away from the defect's site. At a charge of +1 the defect has the localised hole. 80% of its orbital is on one O, with 9% on another O nearby. The first O's bond to H, of 0.97 Å, lengthens by 0.02 Å, its bond to Sm, of 2.42 Å, lengthens by 0.57 Å, and its 2 bonds to Nd, of 2.45 to 2.53 Å, lengthen by between 0.16 and 0.21 Å. The O moves 0.35 Å relative to those neighbours.", "The following capture's numbers are only for information, and aren't settled, since the energy of one of its two charges isn't. At a charge of +1 the defect can capture an electron from the conduction-band bottom, which frees 6.33 eV. The atoms then move, by 5.7 amu^½ Å in mass-weighted distance, and give 1.96 eV to phonons, so the emission peaks at 4.37 eV. Of that relaxation, 0.35 eV is the correction for the cell's size, mostly for the ions' polarisation beyond it. The motion and its forces are only those within the cell. By the forces that set off that motion, the phonons' mean energy is 68 meV, and so the Huang–Rhys factor is 29. That makes the band 0.86 eV wide at half its height in the cold, and 0.93 eV at 300 K. The two states' parabolas cross 2.4 eV up, which is the classical barrier to capture without light. Any error in HSE06's gap passes into these energies.", "At a charge of −2, but for the move of the conduction-band bottom to HSE06's, electrons are bound hardly more deeply than in the perfect crystal, if at all, and may lie on the host. So that charge isn't counted. A hole traps itself beside it by 1.06 eV, and in the perfect crystal by 1.08 eV, so the defect hardly binds it, and the energy and levels at a charge of +1 aren't counted. Whether a charge more negative than 0 is stable isn't known, since that turns on an energy that this method can't give.", "These numbers aren't settled, and are only for information. With the Fermi level at the valence-band top, the formation energy came out at 0.51 eV at a charge of +2, −1.00 eV at +1, 7.76 eV at −1 and 12.35 eV at −2. A localised carrier's energy is from an orbital of the distorted cell without it, and moves with its band edge from r²SCAN to HSE06. Counted from the valence-band top, the runs put the level (+1/0) at 1.06 eV and the level (0/−2) at 6.15 eV."]}, "run_times": {"this_property": ["Our DFT code, r²SCAN single point (32 atoms, 24 k-points): 28 s on 4 vCPUs (Intel Xeon).", "Our DFT code, HSE06 single point with band energies (32 atoms, 12 k-points, bands at 4 k-points): 2.2 min on 16 vCPUs (Intel Xeon).", "Our DFT code, r²SCAN single point with band energies (32 atoms, 56 k-points, bands at 4 k-points): 10 s on 16 vCPUs (Intel Xeon).", "Our DFT code, r²SCAN DFPT Γ-point phonons, permittivity and Born charges with their ground state (32 atoms, 24 k-points): 18 min on 16 vCPUs (Intel Xeon).", "pydefect, finite-size charge corrections, 24 runs: 2 to 18 s each on 4 vCPUs, summing to 89 s.", "Its runs, timed or not, include those on the perfect crystal, and any on an element, but not those behind its hull of competing phases."]}}